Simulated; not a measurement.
{"formula": "Sc7As2Te2", "space_group": "Imm2", "property": "plasma frequency and Fermi velocity", "method": {"name": "r²SCAN", "program": "The DFT code and BoltzTraP2 26.3.1", "known_error": "In our tests on 28 metals, its plasma frequencies missed the measured ones by 13% in the median and were mostly too high, most of all in the magnets Fe and FeSn, at 1.7 and 2.6 times the measured."}, "notes": ["BoltzTraP2 interpolated the bands from 372 irreducible k-points. The sums over the Fermi surface are at 300 K, without spin–orbit coupling. The plasma frequency is Drude's, unscreened. All electrons are taken to have one mean free path λ, which isn't calculated. Correlations that make electrons heavier are left out."], "structure": {"cell": {"a": 3.869, "b": 14.365, "c": 8.75}, "sites": [["Sc", "2a", 0, 0, 0], ["Sc", "4d", 0, 0.1259, 0.4087], ["Sc", "4d", 0, 0.3182, 0.6157], ["Sc", "4d", 0, 0.3434, 0.2389], ["As", "4d", 0, 0.243, 0.9218], ["Te", "2a", 0, 0, 0.6688], ["Te", "2b", 0, 0.5, 0.7595]], "relaxed_in": "r²SCAN", "starting_structure": "a calculated one from the Alexandria database"}, "values": {"plasma_frequency_eV": 1.42, "rms_fermi_velocity_1e5_m_per_s": 2.11, "resistivity_times_mean_free_path_1e-16_ohm_m2": 58.7, "lowest_plasma_frequency_eV": 1.14, "highest_plasma_frequency_eV": 1.67, "resistivity_times_mean_free_path_along_best_axis_1e-16_ohm_m2": 37.1, "resistivity_times_mean_free_path_along_worst_axis_1e-16_ohm_m2": 96.6}, "ground_state": {"method": "r²SCAN", "program": "dft", "energy_above_hull_meV_per_atom": 59, "magnetic_order": "none"}, "notes_on_the_results": {"notes": ["The plasma frequency is 1.67 eV along a, 1.39 along b and 1.14 along c, with a root mean square of 1.42.", "The resistivity times λ is 37.1 × 10⁻¹⁶ Ω m² along a, 72.5 along b and 96.6 along c, with a harmonic mean of 58.7."]}, "run_times": {"this_property": ["r²SCAN single point with band energies, 5 runs (11 atoms, 216 k-points): from 16 s (bands at 60 k-points) to 36 s (bands at 320 k-points) on 16 vCPUs (AMD EPYC), summing to 2.3 min.", "BoltzTraP2, band interpolation and Boltzmann transport, 3 runs (11 atoms, 8 bands): from 3 s (60 irreducible k-points) to 5 s (154 irreducible k-points) on 4 vCPUs (Intel Xeon), summing to 12 s.", "Together these used 38 vCPU-minutes."]}}